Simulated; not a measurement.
{"series": "abstraction by a radical, as the face changes (reaction: CH₃(g) + H* → CH₄(g); crystal: 4H-SiC; cover of the other sites: H)", "what_changes": "the face", "about": "These values are gathered from the members' own records, and the series may have further members that aren't given here. A pair of members is compared in the methods that have both. The methods disagree on it if two put it in opposite orders, each by more than any stated margin, and it's otherwise too close to tell if one is within that margin. Signs are counted likewise. A percentage is null where the mean size is within the margin. Agreement between methods doesn't show that they're right.", "quantities": [{"quantity": "the barrier from the lowest earlier minimum on the surface to the saddle, in eV", "methods_and_checks": ["Plane-wave PAW DFT on slabs in the DFT code, with no zero-point terms. A learned potential proposed the structures, r²SCAN+rVV10 converged them, and any other method is a single point on those. This sort of step missed our check against measurements. Against 3 measured activation energies for an H atom to take hydrogen from silicon or diamond, with zero-point terms added and the lowest of our mechanisms for each, r²SCAN+rVV10 was off by 0.15 eV on average (131% of their mean size), and too low in each. Most of that error is diamond's, as silicon has almost no barrier. RPBE has no dispersion term, so can put a state that dispersion binds, as it does a large adsorbed molecule, far too high. The methods' agreement is therefore also counted without it. A value “on a cluster” is a hybrid's on the slab, corrected to the named method on a cluster that is cut from it, and so isn't independent of that hybrid's."], "members": [{"member": "(000-1) with bilayer steps, at a surface Si atom at a step's edge", "r²SCAN+rVV10": 0.19, "CCSD(T) on a cluster": 0.35, "HSE06-D3(BJ)": 0.17, "rev-vdW-DF2": 0.07, "RPBE": 0.17, "ωB97M-V": 0.34}, {"member": "(000-1), at a surface C atom", "r²SCAN+rVV10": 0.3, "CCSD(T) on a cluster": 0.46, "HSE06-D3(BJ)": 0.31, "rev-vdW-DF2": 0.17, "RPBE": 0.34, "ωB97M-V": 0.47}, {"member": "(0001) with bilayer steps, at a surface C atom at a step's edge", "r²SCAN+rVV10": 0.44, "CCSD(T) on a cluster": 0.59, "HSE06-D3(BJ)": 0.45, "rev-vdW-DF2": 0.31, "RPBE": 0.51, "ωB97M-V": 0.6}, {"member": "(0001), at a surface Si atom", "r²SCAN+rVV10": 0.14, "CCSD(T) on a cluster": 0.3, "HSE06-D3(BJ)": 0.12, "rev-vdW-DF2": 0.04, "RPBE": 0.18, "ωB97M-V": 0.28}, {"member": "(11-20), at a surface Si atom", "r²SCAN+rVV10": 0.2, "CCSD(T) on a cluster": 0.37, "HSE06-D3(BJ)": 0.18, "rev-vdW-DF2": 0.09, "RPBE": 0.18, "ωB97M-V": 0.35}], "agreement": {"margin": 0.03, "all methods but CCSD(T) on a cluster and RPBE": {"on_each_member's_sign": {"agree": 5, "disagree": 0}, "on_each_pair's_order": {"agree": 8, "disagree": 0, "too_close_to_tell": 2}}, "all methods": {"on_each_member's_sign": {"agree": 5, "disagree": 0}, "on_each_pair's_order": {"agree": 7, "disagree": 0, "too_close_to_tell": 3}}, "HSE06-D3(BJ) against r²SCAN+rVV10": {"on_each_member's_sign": {"agree": 5, "disagree": 0}, "on_each_pair's_order": {"agree": 9, "disagree": 0, "too_close_to_tell": 1}, "mean_difference": -0.008, "mean_absolute_difference_as_percent_of_the_mean_size": 6.3, "mean_absolute_difference_in_changes_between_members_as_percent_of_their_mean_size": 12.7}, "rev-vdW-DF2 against r²SCAN+rVV10": {"on_each_member's_sign": {"agree": 5, "disagree": 0}, "on_each_pair's_order": {"agree": 8, "disagree": 0, "too_close_to_tell": 2}, "mean_difference": -0.118, "mean_absolute_difference_as_percent_of_the_mean_size": 46.5, "mean_absolute_difference_in_changes_between_members_as_percent_of_their_mean_size": 11.3}, "ωB97M-V against r²SCAN+rVV10": {"on_each_member's_sign": {"agree": 5, "disagree": 0}, "on_each_pair's_order": {"agree": 9, "disagree": 0, "too_close_to_tell": 1}, "mean_difference": 0.154, "mean_absolute_difference_as_percent_of_the_mean_size": 60.6, "mean_absolute_difference_in_changes_between_members_as_percent_of_their_mean_size": 9.9}, "CCSD(T) on a cluster against r²SCAN+rVV10": {"on_each_member's_sign": {"agree": 5, "disagree": 0}, "on_each_pair's_order": {"agree": 9, "disagree": 0, "too_close_to_tell": 1}, "mean_difference": 0.16, "mean_absolute_difference_as_percent_of_the_mean_size": 63.0, "mean_absolute_difference_in_changes_between_members_as_percent_of_their_mean_size": 5.6}, "RPBE against r²SCAN+rVV10": {"on_each_member's_sign": {"agree": 5, "disagree": 0}, "on_each_pair's_order": {"agree": 7, "disagree": 0, "too_close_to_tell": 3}, "mean_difference": 0.022, "mean_absolute_difference_as_percent_of_the_mean_size": 15.0, "mean_absolute_difference_in_changes_between_members_as_percent_of_their_mean_size": 33.8}}}, {"quantity": "the largest rise on the whole way from the reactants to the products, any desorption included, in eV", "methods_and_checks": ["Plane-wave PAW DFT on slabs in the DFT code, with no zero-point terms. A learned potential proposed the structures, r²SCAN+rVV10 converged them, and any other method is a single point on those. This sort of step missed our check against measurements. Against 3 measured activation energies for an H atom to take hydrogen from silicon or diamond, with zero-point terms added and the lowest of our mechanisms for each, r²SCAN+rVV10 was off by 0.15 eV on average (131% of their mean size), and too low in each. Most of that error is diamond's, as silicon has almost no barrier. RPBE has no dispersion term, so can put a state that dispersion binds, as it does a large adsorbed molecule, far too high. The methods' agreement is therefore also counted without it. A value “on a cluster” is a hybrid's on the slab, corrected to the named method on a cluster that is cut from it, and so isn't independent of that hybrid's."], "members": [{"member": "(000-1) with bilayer steps, at a surface Si atom at a step's edge", "r²SCAN+rVV10": 0.19, "CCSD(T) on a cluster": 0.35, "HSE06-D3(BJ)": 0.19, "rev-vdW-DF2": 0.15, "RPBE": 0.25, "ωB97M-V": 0.34}, {"member": "(000-1), at a surface C atom", "r²SCAN+rVV10": 0.3, "CCSD(T) on a cluster": 0.46, "HSE06-D3(BJ)": 0.31, "rev-vdW-DF2": 0.17, "RPBE": 0.38, "ωB97M-V": 0.47}, {"member": "(0001) with bilayer steps, at a surface C atom at a step's edge", "r²SCAN+rVV10": 0.44, "CCSD(T) on a cluster": 0.59, "HSE06-D3(BJ)": 0.45, "rev-vdW-DF2": 0.31, "RPBE": 0.55, "ωB97M-V": 0.6}, {"member": "(0001), at a surface Si atom", "r²SCAN+rVV10": 0.14, "CCSD(T) on a cluster": 0.3, "HSE06-D3(BJ)": 0.13, "rev-vdW-DF2": 0.1, "RPBE": 0.2, "ωB97M-V": 0.28}, {"member": "(11-20), at a surface Si atom", "r²SCAN+rVV10": 0.2, "CCSD(T) on a cluster": 0.37, "HSE06-D3(BJ)": 0.18, "rev-vdW-DF2": 0.14, "RPBE": 0.23, "ωB97M-V": 0.35}], "agreement": {"margin": 0.03, "all methods but CCSD(T) on a cluster and RPBE": {"on_each_member's_sign": {"agree": 5, "disagree": 0}, "on_each_pair's_order": {"agree": 7, "disagree": 0, "too_close_to_tell": 3}}, "all methods": {"on_each_member's_sign": {"agree": 5, "disagree": 0}, "on_each_pair's_order": {"agree": 6, "disagree": 0, "too_close_to_tell": 4}}, "HSE06-D3(BJ) against r²SCAN+rVV10": {"on_each_member's_sign": {"agree": 5, "disagree": 0}, "on_each_pair's_order": {"agree": 9, "disagree": 0, "too_close_to_tell": 1}, "mean_difference": -0.002, "mean_absolute_difference_as_percent_of_the_mean_size": 3.9, "mean_absolute_difference_in_changes_between_members_as_percent_of_their_mean_size": 11.3}, "rev-vdW-DF2 against r²SCAN+rVV10": {"on_each_member's_sign": {"agree": 5, "disagree": 0}, "on_each_pair's_order": {"agree": 7, "disagree": 0, "too_close_to_tell": 3}, "mean_difference": -0.08, "mean_absolute_difference_as_percent_of_the_mean_size": 31.5, "mean_absolute_difference_in_changes_between_members_as_percent_of_their_mean_size": 38.0}, "ωB97M-V against r²SCAN+rVV10": {"on_each_member's_sign": {"agree": 5, "disagree": 0}, "on_each_pair's_order": {"agree": 9, "disagree": 0, "too_close_to_tell": 1}, "mean_difference": 0.154, "mean_absolute_difference_as_percent_of_the_mean_size": 60.6, "mean_absolute_difference_in_changes_between_members_as_percent_of_their_mean_size": 9.9}, "CCSD(T) on a cluster against r²SCAN+rVV10": {"on_each_member's_sign": {"agree": 5, "disagree": 0}, "on_each_pair's_order": {"agree": 9, "disagree": 0, "too_close_to_tell": 1}, "mean_difference": 0.16, "mean_absolute_difference_as_percent_of_the_mean_size": 63.0, "mean_absolute_difference_in_changes_between_members_as_percent_of_their_mean_size": 5.6}, "RPBE against r²SCAN+rVV10": {"on_each_member's_sign": {"agree": 5, "disagree": 0}, "on_each_pair's_order": {"agree": 8, "disagree": 0, "too_close_to_tell": 2}, "mean_difference": 0.068, "mean_absolute_difference_as_percent_of_the_mean_size": 26.8, "mean_absolute_difference_in_changes_between_members_as_percent_of_their_mean_size": 25.4}}}, {"quantity": "the saddle's energy from the gas, in eV", "methods_and_checks": ["Plane-wave PAW DFT on slabs in the DFT code, with no zero-point terms. A learned potential proposed the structures, r²SCAN+rVV10 converged them, and any other method is a single point on those. This sort of step missed our check against measurements. Against 3 measured activation energies for an H atom to take hydrogen from silicon or diamond, with zero-point terms added and the lowest of our mechanisms for each, r²SCAN+rVV10 was off by 0.15 eV on average (131% of their mean size), and too low in each. Most of that error is diamond's, as silicon has almost no barrier. RPBE has no dispersion term, so can put a state that dispersion binds, as it does a large adsorbed molecule, far too high. The methods' agreement is therefore also counted without it. A value “on a cluster” is a hybrid's on the slab, corrected to the named method on a cluster that is cut from it, and so isn't independent of that hybrid's."], "members": [{"member": "(000-1) with bilayer steps, at a surface Si atom at a step's edge", "r²SCAN+rVV10": 0.07, "CCSD(T) on a cluster": 0.21, "HSE06-D3(BJ)": 0.01, "rev-vdW-DF2": -0.06, "RPBE": 0.25, "ωB97M-V": 0.19}, {"member": "(000-1), at a surface C atom", "r²SCAN+rVV10": 0.2, "CCSD(T) on a cluster": 0.35, "HSE06-D3(BJ)": 0.17, "rev-vdW-DF2": 0.05, "RPBE": 0.38, "ωB97M-V": 0.35}, {"member": "(0001) with bilayer steps, at a surface C atom at a step's edge", "r²SCAN+rVV10": 0.28, "CCSD(T) on a cluster": 0.42, "HSE06-D3(BJ)": 0.26, "rev-vdW-DF2": 0.14, "RPBE": 0.55, "ωB97M-V": 0.42}, {"member": "(0001), at a surface Si atom", "r²SCAN+rVV10": 0.06, "CCSD(T) on a cluster": 0.2, "HSE06-D3(BJ)": 0.0, "rev-vdW-DF2": -0.06, "RPBE": 0.2, "ωB97M-V": 0.18}, {"member": "(11-20), at a surface Si atom", "r²SCAN+rVV10": 0.07, "CCSD(T) on a cluster": 0.21, "HSE06-D3(BJ)": 0.01, "rev-vdW-DF2": -0.06, "RPBE": 0.23, "ωB97M-V": 0.19}], "agreement": {"margin": 0.03, "all methods but CCSD(T) on a cluster and RPBE": {"on_each_member's_sign": {"agree": 2, "disagree": 3}, "on_each_pair's_order": {"agree": 7, "disagree": 0, "too_close_to_tell": 3}}, "all methods": {"on_each_member's_sign": {"agree": 2, "disagree": 3}, "on_each_pair's_order": {"agree": 7, "disagree": 0, "too_close_to_tell": 3}}, "HSE06-D3(BJ) against r²SCAN+rVV10": {"on_each_member's_sign": {"agree": 2, "disagree": 0, "too_close_to_tell": 3}, "on_each_pair's_order": {"agree": 7, "disagree": 0, "too_close_to_tell": 3}, "mean_difference": -0.046, "mean_absolute_difference_as_percent_of_the_mean_size": 33.8, "mean_absolute_difference_in_changes_between_members_as_percent_of_their_mean_size": 19.3}, "rev-vdW-DF2 against r²SCAN+rVV10": {"on_each_member's_sign": {"agree": 2, "disagree": 3}, "on_each_pair's_order": {"agree": 7, "disagree": 0, "too_close_to_tell": 3}, "mean_difference": -0.134, "mean_absolute_difference_as_percent_of_the_mean_size": 98.5, "mean_absolute_difference_in_changes_between_members_as_percent_of_their_mean_size": 12.3}, "ωB97M-V against r²SCAN+rVV10": {"on_each_member's_sign": {"agree": 5, "disagree": 0}, "on_each_pair's_order": {"agree": 7, "disagree": 0, "too_close_to_tell": 3}, "mean_difference": 0.13, "mean_absolute_difference_as_percent_of_the_mean_size": 95.6, "mean_absolute_difference_in_changes_between_members_as_percent_of_their_mean_size": 14.0}, "CCSD(T) on a cluster against r²SCAN+rVV10": {"on_each_member's_sign": {"agree": 5, "disagree": 0}, "on_each_pair's_order": {"agree": 7, "disagree": 0, "too_close_to_tell": 3}, "mean_difference": 0.142, "mean_absolute_difference_as_percent_of_the_mean_size": 104.4, "mean_absolute_difference_in_changes_between_members_as_percent_of_their_mean_size": 3.5}, "RPBE against r²SCAN+rVV10": {"on_each_member's_sign": {"agree": 5, "disagree": 0}, "on_each_pair's_order": {"agree": 7, "disagree": 0, "too_close_to_tell": 3}, "mean_difference": 0.186, "mean_absolute_difference_as_percent_of_the_mean_size": 136.8, "mean_absolute_difference_in_changes_between_members_as_percent_of_their_mean_size": 49.1}}}, {"quantity": "the adsorption energy, in eV", "methods_and_checks": ["Plane-wave PAW DFT on slabs in the DFT code, with no zero-point terms. A learned potential proposed the structures, r²SCAN+rVV10 converged them, and any other method is a single point on those. This sort of step missed our check against measurements. Against 3 measured activation energies for an H atom to take hydrogen from silicon or diamond, with zero-point terms added and the lowest of our mechanisms for each, r²SCAN+rVV10 was off by 0.15 eV on average (131% of their mean size), and too low in each. Most of that error is diamond's, as silicon has almost no barrier. RPBE has no dispersion term, so can put a state that dispersion binds, as it does a large adsorbed molecule, far too high. The methods' agreement is therefore also counted without it. A value “on a cluster” is a hybrid's on the slab, corrected to the named method on a cluster that is cut from it, and so isn't independent of that hybrid's."], "members": [{"member": "(000-1) with bilayer steps, at a surface Si atom at a step's edge", "r²SCAN+rVV10": -0.12, "CCSD(T) on a cluster": -0.14, "HSE06-D3(BJ)": -0.16, "rev-vdW-DF2": -0.13, "RPBE": 0.08, "ωB97M-V": -0.15}, {"member": "(000-1), at a surface C atom", "r²SCAN+rVV10": -0.1, "CCSD(T) on a cluster": -0.11, "HSE06-D3(BJ)": -0.14, "rev-vdW-DF2": -0.12, "RPBE": 0.04, "ωB97M-V": -0.12}, {"member": "(0001) with bilayer steps, at a surface C atom at a step's edge", "r²SCAN+rVV10": -0.16, "CCSD(T) on a cluster": -0.17, "HSE06-D3(BJ)": -0.19, "rev-vdW-DF2": -0.17, "RPBE": 0.04, "ωB97M-V": -0.18}, {"member": "(0001), at a surface Si atom", "r²SCAN+rVV10": -0.08, "CCSD(T) on a cluster": -0.1, "HSE06-D3(BJ)": -0.12, "rev-vdW-DF2": -0.1, "RPBE": 0.02, "ωB97M-V": -0.1}, {"member": "(11-20), at a surface Si atom", "r²SCAN+rVV10": -0.14, "CCSD(T) on a cluster": -0.16, "HSE06-D3(BJ)": -0.17, "rev-vdW-DF2": -0.15, "RPBE": 0.05, "ωB97M-V": -0.16}], "agreement": {"margin": 0.03, "all methods but CCSD(T) on a cluster and RPBE": {"on_each_member's_sign": {"agree": 5, "disagree": 0}, "on_each_pair's_order": {"agree": 3, "disagree": 0, "too_close_to_tell": 7}}, "all methods": {"on_each_member's_sign": {"agree": 0, "disagree": 4, "too_close_to_tell": 1}, "on_each_pair's_order": {"agree": 0, "disagree": 1, "too_close_to_tell": 9}}, "HSE06-D3(BJ) against r²SCAN+rVV10": {"on_each_member's_sign": {"agree": 5, "disagree": 0}, "on_each_pair's_order": {"agree": 4, "disagree": 0, "too_close_to_tell": 6}, "mean_difference": -0.036, "mean_absolute_difference_as_percent_of_the_mean_size": 30.0, "mean_absolute_difference_in_changes_between_members_as_percent_of_their_mean_size": 15.0}, "rev-vdW-DF2 against r²SCAN+rVV10": {"on_each_member's_sign": {"agree": 5, "disagree": 0}, "on_each_pair's_order": {"agree": 4, "disagree": 0, "too_close_to_tell": 6}, "mean_difference": -0.014, "mean_absolute_difference_as_percent_of_the_mean_size": 11.7, "mean_absolute_difference_in_changes_between_members_as_percent_of_their_mean_size": 15.0}, "ωB97M-V against r²SCAN+rVV10": {"on_each_member's_sign": {"agree": 5, "disagree": 0}, "on_each_pair's_order": {"agree": 5, "disagree": 0, "too_close_to_tell": 5}, "mean_difference": -0.022, "mean_absolute_difference_as_percent_of_the_mean_size": 18.3, "mean_absolute_difference_in_changes_between_members_as_percent_of_their_mean_size": 10.0}, "CCSD(T) on a cluster against r²SCAN+rVV10": {"on_each_member's_sign": {"agree": 5, "disagree": 0}, "on_each_pair's_order": {"agree": 5, "disagree": 0, "too_close_to_tell": 5}, "mean_difference": -0.016, "mean_absolute_difference_as_percent_of_the_mean_size": 13.3, "mean_absolute_difference_in_changes_between_members_as_percent_of_their_mean_size": 15.0}, "RPBE against r²SCAN+rVV10": {"on_each_member's_sign": {"agree": 0, "disagree": 4, "too_close_to_tell": 1}, "on_each_pair's_order": {"agree": 1, "disagree": 1, "too_close_to_tell": 8}, "mean_difference": 0.166, "mean_absolute_difference_as_percent_of_the_mean_size": 138.3, "mean_absolute_difference_in_changes_between_members_as_percent_of_their_mean_size": 130.0}}}, {"quantity": "the reaction energy, in eV", "methods_and_checks": ["Plane-wave PAW DFT on slabs in the DFT code, with no zero-point terms. A learned potential proposed the structures, r²SCAN+rVV10 converged them, and any other method is a single point on those. This sort of step missed our check against measurements. Against 3 measured activation energies for an H atom to take hydrogen from silicon or diamond, with zero-point terms added and the lowest of our mechanisms for each, r²SCAN+rVV10 was off by 0.15 eV on average (131% of their mean size), and too low in each. Most of that error is diamond's, as silicon has almost no barrier. RPBE has no dispersion term, so can put a state that dispersion binds, as it does a large adsorbed molecule, far too high. The methods' agreement is therefore also counted without it. A value “on a cluster” is a hybrid's on the slab, corrected to the named method on a cluster that is cut from it, and so isn't independent of that hybrid's."], "members": [{"member": "(000-1) with bilayer steps, at a surface Si atom at a step's edge", "r²SCAN+rVV10": -0.78, "CCSD(T) on a cluster": -0.73, "HSE06-D3(BJ)": -0.82, "rev-vdW-DF2": -0.92, "RPBE": -0.98, "ωB97M-V": -0.71}, {"member": "(000-1), at a surface C atom", "r²SCAN+rVV10": -0.28, "CCSD(T) on a cluster": -0.19, "HSE06-D3(BJ)": -0.29, "rev-vdW-DF2": -0.37, "RPBE": -0.41, "ωB97M-V": -0.21}, {"member": "(0001) with bilayer steps, at a surface C atom at a step's edge", "r²SCAN+rVV10": -0.26, "CCSD(T) on a cluster": -0.18, "HSE06-D3(BJ)": -0.26, "rev-vdW-DF2": -0.36, "RPBE": -0.41, "ωB97M-V": -0.2}, {"member": "(0001), at a surface Si atom", "r²SCAN+rVV10": -0.76, "CCSD(T) on a cluster": -0.72, "HSE06-D3(BJ)": -0.8, "rev-vdW-DF2": -0.89, "RPBE": -0.95, "ωB97M-V": -0.7}, {"member": "(11-20), at a surface Si atom", "r²SCAN+rVV10": -0.77, "CCSD(T) on a cluster": -0.72, "HSE06-D3(BJ)": -0.81, "rev-vdW-DF2": -0.91, "RPBE": -0.96, "ωB97M-V": -0.71}], "agreement": {"margin": 0.03, "all methods but CCSD(T) on a cluster and RPBE": {"on_each_member's_sign": {"agree": 5, "disagree": 0}, "on_each_pair's_order": {"agree": 6, "disagree": 0, "too_close_to_tell": 4}}, "all methods": {"on_each_member's_sign": {"agree": 5, "disagree": 0}, "on_each_pair's_order": {"agree": 6, "disagree": 0, "too_close_to_tell": 4}}, "HSE06-D3(BJ) against r²SCAN+rVV10": {"on_each_member's_sign": {"agree": 5, "disagree": 0}, "on_each_pair's_order": {"agree": 6, "disagree": 0, "too_close_to_tell": 4}, "mean_difference": -0.026, "mean_absolute_difference_as_percent_of_the_mean_size": 4.6, "mean_absolute_difference_in_changes_between_members_as_percent_of_their_mean_size": 7.2}, "rev-vdW-DF2 against r²SCAN+rVV10": {"on_each_member's_sign": {"agree": 5, "disagree": 0}, "on_each_pair's_order": {"agree": 6, "disagree": 0, "too_close_to_tell": 4}, "mean_difference": -0.12, "mean_absolute_difference_as_percent_of_the_mean_size": 21.1, "mean_absolute_difference_in_changes_between_members_as_percent_of_their_mean_size": 9.2}, "ωB97M-V against r²SCAN+rVV10": {"on_each_member's_sign": {"agree": 5, "disagree": 0}, "on_each_pair's_order": {"agree": 6, "disagree": 0, "too_close_to_tell": 4}, "mean_difference": 0.064, "mean_absolute_difference_as_percent_of_the_mean_size": 11.2, "mean_absolute_difference_in_changes_between_members_as_percent_of_their_mean_size": 2.0}, "CCSD(T) on a cluster against r²SCAN+rVV10": {"on_each_member's_sign": {"agree": 5, "disagree": 0}, "on_each_pair's_order": {"agree": 6, "disagree": 0, "too_close_to_tell": 4}, "mean_difference": 0.062, "mean_absolute_difference_as_percent_of_the_mean_size": 10.9, "mean_absolute_difference_in_changes_between_members_as_percent_of_their_mean_size": 8.5}, "RPBE against r²SCAN+rVV10": {"on_each_member's_sign": {"agree": 5, "disagree": 0}, "on_each_pair's_order": {"agree": 6, "disagree": 0, "too_close_to_tell": 4}, "mean_difference": -0.172, "mean_absolute_difference_as_percent_of_the_mean_size": 30.2, "mean_absolute_difference_in_changes_between_members_as_percent_of_their_mean_size": 11.8}}}]}